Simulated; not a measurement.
{"material": "amorphous Nb₄₅Hf₄₄Ta₁₁ oxide", "nominal_atomic_percent": {"Hf": 13.41, "Nb": 13.72, "O": 69.51, "Ta": 3.35}, "how_its_cells_were_made": "The learned potential PET-MAD-S 1.6 cooled 6 melts of about 100 atoms (starting temperature 3900 to 4500 K) at 86 to 98 K/ps, with its pressure corrected to DFT's, to 45% of their starting temperature, and then to 300 K in a few ps. VASP, in r²SCAN+rVV10 without spin, then relaxed each glass's atoms and volume at 0 K. Springs kept the hot anions from pairing. So fast a quench leaves more disorder than a real glass has, and the composition may really crystallise or unmix.", "cells": 6, "density": {"method": "The volume that VASP's r²SCAN+rVV10 gave after the learned potential's quench.", "known_error": "It was 4% from the measured density (root mean square) in 45 oxide glasses and dense films.", "g_per_cm3": 6.88}, "thermal_conductivity": {"method": "Calculated by the harmonic theory of Allen and Feldman, in r²SCAN+rVV10 without spin, by our plane-wave PAW DFT code. That relaxed each cell's atoms again at its volume, to 0.003 eV/Å, and found its force constants by perturbation theory, at 500 eV and Γ. They were interpolated to 4×4×4 wavevectors, with the long-ranged forces of the Born charges. A mode's diffusivity sums its couplings to the others by the heat flux, and we gave that sum's delta function a Gaussian's standard deviation of 1.1 to 1.2 meV, which is four spacings of the lower half of the modes. The modes have Bose–Einstein statistics, and the structure is frozen at every temperature. Anharmonicity, the long free paths of sound waves, any electrons' heat and a film's interfaces are left out.", "known_error": "It usually reads low, and it failed its check on films. For about 55 bulk oxide glasses at room temperature, it gave a median 0.8 of the measured value, and 0.65 to 1.1 for eight in ten. About a quarter of those were measured as diffusivities, which we multiplied by our own heat capacities. For 19 oxide and nitride films the median was 0.8 too, but that range was 0.5 to 1.6, and it predicted the changes between one laboratory's films no better than assuming none. In–Zn and In–Ga–Zn oxides read 0.45 to 0.75, and no oxide of Hf or Zr could be checked. Other temperatures are nearly unchecked, and the cold values can be much lower still, as Si₃N₄'s was at 100 K.", "numerical_tests": "In tests on three to fourteen oxide cells each, other k-points, a higher cutoff or HSE06 moved the value at 300 K by under 2%. Twice the atoms moved Al₂O₃'s by 2%, and SiO₂'s by −1 ± 8%. VASP's force constants, with our own sum, agreed within 3% in two cells.", "cautions": ["Some of these results are doubtful; see the notes after them."], "at_300_k_w_per_m_k": 0.759, "its_standard_error_over_the_cells": 0.01, "by_cell_at_300_k_w_per_m_k": {"1": 0.786, "2": 0.766, "3": 0.758, "4": 0.789, "5": 0.716, "6": 0.737}, "thermal_diffusivity_at_300_k_mm2_per_s": 0.321, "by_temperature_w_per_m_k": {"100 K": 0.371, "150 K": 0.512, "200 K": 0.62, "250 K": 0.7, "300 K": 0.759, "400 K": 0.835, "500 K": 0.879, "600 K": 0.906}, "notes_on_the_results": {"cautions": ["In cell 2, some interpolated modes away from Γ are imaginary, and are left out."]}}, "minimum_thermal_conductivity": {"method": "Cahill and Pohl's formula, for comparison, with the speeds of sound from Voigt's averages of VASP's r²SCAN+rVV10 elastic constants. For those a learned potential proposed how the ions follow a strain.", "known_error": "For about 75 oxides and nitrides, the value at 300 K was a median 1.0 times the measured one, and 0.7 to 1.6 for eight in ten. Such cells' Young's moduli average about a fifth under the measured ones, so the speeds are probably a tenth low.", "longitudinal_and_transverse_speeds_km_per_s": [4.54, 2.41], "at_300_k_w_per_m_k": 0.86, "at_high_temperature_w_per_m_k": 0.94}, "thermodynamics": {"method": "Our harmonic sums over the same r²SCAN+rVV10 modes of our DFT code, at constant volume.", "known_error": "They weren't checked against measurements. They leave out anharmonicity, expansion, the glass transition and the configurational entropy.", "heat_capacity_j_per_g_k": {"100 K": 0.142, "150 K": 0.213, "200 K": 0.269, "250 K": 0.312, "300 K": 0.343, "400 K": 0.385, "500 K": 0.408, "600 K": 0.423}, "vibrational_entropy_at_300_k_j_per_k_and_mole_of_atoms": 19.6, "zero_point_energy_mev_per_atom": 70.8}, "vibrations": {"method": "Our sums over the same harmonic r²SCAN+rVV10 modes and Allen–Feldman diffusivities of our DFT code, with the cells pooled. A participation ratio is 1 where all atoms share a mode's energy equally.", "known_error": "They weren't checked against measurements. In four cells of various glasses, VASP's wavenumbers agreed within about 5 cm⁻¹ (root mean square). So small a cell describes the lowest band poorly, and overstates a localised mode's participation ratio.", "columns": ["per cent of the modes", "their mean diffusivity in mm²/s", "per cent of the conductivity at 300 K", "their mean participation ratio at Γ", "per cent of the infrared intensity at Γ, by the Born charges of every cell"], "by_wavenumber_per_cm": {"0 to 50": [1.9, 0.799, 6.4, 0.22, 0.1], "50 to 100": [7.4, 0.483, 14.9, 0.25, 0.6], "100 to 150": [9.0, 0.362, 13.3, 0.29, 1.6], "150 to 200": [8.9, 0.314, 11.0, 0.37, 3.1], "200 to 250": [8.5, 0.275, 8.9, 0.39, 5.0], "250 to 300": [7.7, 0.279, 7.8, 0.39, 7.7], "300 to 350": [7.2, 0.277, 6.9, 0.37, 9.5], "350 to 400": [6.8, 0.27, 5.9, 0.35, 9.9], "400 to 450": [6.8, 0.27, 5.5, 0.34, 9.8], "450 to 500": [6.4, 0.262, 4.7, 0.29, 10.6], "500 to 550": [5.4, 0.253, 3.5, 0.27, 7.6], "550 to 600": [4.3, 0.261, 2.6, 0.25, 6.8], "600 to 650": [4.5, 0.274, 2.6, 0.25, 8.2], "650 to 700": [3.9, 0.275, 2.0, 0.25, 8.0], "700 to 750": [2.4, 0.26, 1.0, 0.24, 3.7], "750 to 800": [2.5, 0.355, 1.3, 0.23, 2.5], "800 to 850": [2.5, 0.304, 1.0, 0.2, 1.8], "850 to 900": [1.7, 0.224, 0.4, 0.13, 1.7], "900 to 950": [1.8, 0.145, 0.3, 0.11, 1.5], "950 to 1000": [0.3, 0.025, 0.0, 0.04, 0.2]}}, "dielectric_response": {"method": "Perturbation theory in r²SCAN+rVV10 by our DFT code, on a shifted 2×2×2 mesh, with the ions' part from the harmonic modes at Γ. One soft mode can dominate that part in a cell, so these are medians over every cell.", "known_error": "These weren't themselves checked against measurements. In 356 oxide cells both constants were a median 2% above those of a method in VASP, whose static constant erred by about 25% against measured oxides. That one was 1.6 to 1.8 times too high for five of nine films with much La or Zr, and only 0.4 to 0.6 of the four highest measured constants, those of Nb₂O₅, SrTa₂O₆, LaLuO₃ and a bismuth borate.", "electronic_dielectric_constant": 4.55, "static_dielectric_constant": 20.8, "mean_born_charges_e": {"Hf": 5.32, "Nb": 5.83, "O": -2.47, "Ta": 5.93}}, "run_times": ["r²SCAN+rVV10 relaxation, perturbation theory with a field and Allen–Feldman sums in our DFT code, 6 runs (98 to 102 atoms): 684 to 782 s each on 16 vCPUs (AMD EPYC)."]}